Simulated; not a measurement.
{"formula": "LaAuInGa2", "space_group": "Imm2", "property": "relaxed structure and formation energy", "method": {"name": "r²SCAN", "program": "our DFT code", "known_error": "On alloys and other crystals with few anions or none in our tests, it missed measured formation enthalpies by 0.05 eV per atom and volumes by 1.5% on average. Its competing phases and elements may have used any of our builds. Put on one zero, their energies agreed within 0.13 meV per atom in nine of ten, but about one magnetic run in fifty ended in another state."}, "notes": ["A learned potential took the relaxation's first steps, and DFT finished it. No distortion of lower symmetry was looked for, except any that an order of spins or orbitals brings, so the crystal may be unstable against one.", "The values with spin–orbit coupling rest on a further run, with no atom moved. All the others leave it out. In our tests on six compounds, our DFT code and VASP differed by 0.01 eV per atom on average in the coupling's effect on the formation energy.", "The hull is built from a list of measured and predicted phases of these elements, in the same method. Most of those were relaxed by a learned potential and then loosely by DFT, which in a few left the potential's cell as it was.", "In our tests the cohesive energies of 22 transition metals missed by 0.4 eV per atom on average, and a compound carries its elements' errors in proportion.", "The states at the Fermi level are averaged over about 0.1 eV.", "A label such as Ga1 counts that element's sites, in the structure's order.", "The formation energy is relative to double hcp La, fcc Au, tetragonal In and α-Ga.", "Our list of phases has no other structure of this formula, so none was compared."], "values": {"formation_energy_eV_per_atom": -0.681, "energy_above_hull_meV_per_atom": 12, "cohesive_energy_eV_per_atom": 3.77, "band_gap_eV": 0.0, "states_at_fermi_level_per_eV_per_atom": 0.26, "unenhanced_sommerfeld_coefficient_mJ_per_K2_per_mol_of_atoms": 0.61, "density_g_per_cm3": 8.85, "volume_Å3_per_atom": 22.14, "magnetic_order": "none", "formation_energy_with_spin_orbit_eV_per_atom": -0.696, "band_gap_with_spin_orbit_eV": 0.0, "states_at_fermi_level_with_spin_orbit_per_eV_per_atom": 0.26, "dimensions_of_bonding": 3, "is_polar": true, "nearest_neighbours_Å": {"Au–Ga": 2.49, "Au–In": 2.7, "La–Ga": 3.3}, "neighbours": {"La": "8 Ga (4 at 3.30, 2 at 3.45 and 2 at 3.72 Å), 4 Au at 3.46 Å and 4 In (2 at 3.49 and 2 at 3.68 Å)", "Au": "3 Ga (1 at 2.49 and 2 at 2.65 Å), 2 In at 2.70 Å and 4 La at 3.46 Å", "In": "2 Au at 2.70 Å, 6 Ga (2 at 2.74 and 4 at 3.14 Å) and 4 La (2 at 3.49 and 2 at 3.68 Å) [distorted cuboctahedron]", "Ga1": "1 Au at 2.49 Å, 2 In at 2.74 Å, 2 Ga at 2.78 Å and 4 La at 3.30 Å", "Ga2": "2 Au at 2.65 Å, 2 Ga at 2.78 Å, 4 In at 3.14 Å and 4 La (2 at 3.45 and 2 at 3.72 Å) [distorted cuboctahedron]"}, "lowest_mixture_of_other_formulas": [{"formula": "LaAuGa3", "space_group": "I4mm", "share_of_atoms": 0.667, "formation_energy_eV_per_atom": -0.729, "structure_is_by_analogy": true}, {"formula": "LaAuIn3", "space_group": "I4mm", "share_of_atoms": 0.333, "formation_energy_eV_per_atom": -0.619, "structure_is_by_analogy": true}], "energy_above_that_mixture_meV_per_atom": 12}, "structure": {"cell": {"a": 4.38, "b": 4.491, "c": 11.256}, "sites": [["La", "2a", 0, 0, 0], ["Au", "2a", 0, 0, 0.37], ["In", "2b", 0, 0.5, 0.2371], ["Ga", "2a", 0, 0, 0.5909], ["Ga", "2b", 0, 0.5, 0.7369]], "relaxed_in": "r²SCAN", "before_relaxation": {"source": "a calculated one from the Alexandria database", "space_group": "Imm2", "cell": {"a": 4.408, "b": 4.506, "c": 11.404}, "sites": [["La", "2a", 0, 0, 0], ["Au", "2a", 0, 0, 0.3731], ["In", "2b", 0, 0.5, 0.2381], ["Ga", "2a", 0, 0, 0.5922], ["Ga", "2b", 0, 0.5, 0.738]]}}, "notes_on_the_results": {"notes": ["No lower state came from starting with parallel or opposed spins."]}, "run_times": {"relaxation_and_ground_state": ["The learned potential PET-MAD, first guess at the structure, which DFT may not use (5 atoms): 11 s on 4 vCPUs (AMD EPYC).", "Our DFT code, r²SCAN single point, 7 runs: from 9 s (5 atoms, 75 k-points, spin-polarised) to 28 s (10 atoms, 144 k-points, spin-polarised, light settings) on 4 vCPUs (AMD EPYC), summing to 1.8 min.", "Our DFT code, r²SCAN single point, 3 runs (10 atoms, 144 k-points, spin-polarised, light settings): 12 to 17 s each on 16 vCPUs (AMD EPYC), summing to 41 s.", "Our DFT code, r²SCAN relaxation (5 atoms, 320 k-points, 5 steps): 19 s on 4 vCPUs (AMD EPYC).", "Our DFT code, r²SCAN single point with band energies (5 atoms, 392 k-points, bands at 327 k-points): 30 s on 4 vCPUs (AMD EPYC).", "Our DFT code, r²SCAN single point with density of states (5 atoms, 243 k-points, 1,944-point k-mesh for the density of states): 22 s on 4 vCPUs (AMD EPYC).", "Our DFT code, r²SCAN+SOC single point with density of states (5 atoms, 243 k-points, 1,944-point k-mesh for the density of states): 29 s on 16 vCPUs (AMD EPYC).", "Together these used 31 vCPU-minutes."]}}